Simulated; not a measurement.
{"formula": "Ba3PuZr2O9", "space_group": "P-3m1", "property": "refractive index and optical absorption", "method": {"name": "r²SCAN by independent particles, moved to HSE06's gap, without excitons, local fields, phonons or spin–orbit coupling", "program": "dft", "known_error": "We have no test on magnets, and in our tests on 54 other crystals with direct gaps over 1.2 eV, it missed the refractive index measured below the gap by 3% on average."}, "notes": ["Spin–orbit coupling, which is left out, splits a partly filled f shell, and may change the gap and this spectrum markedly.", "The onsets share the error of HSE06's gap. We have no test on such magnets, and in our tests on four magnetic dioxides of actinides HSE06 missed the measured gap by 0.3 eV on average.", "The remaining notes are on the crystal's structure and ground state.", "A partly filled 5f shell has several states in r²SCAN, and a calculation can end in one that is up to 0.1 eV per atom above the lowest, with another gap and another ranking of the magnetic orders.", "r²SCAN puts the filled 5f levels of plutonium too high and the empty ones too low, so the real gap may be much wider than r²SCAN's, as it was by 1.5 to 2 eV in our tests of three dioxides.", "r²SCAN can choose the wrong magnetic order, or give one to a crystal that really has none."], "caution": "Some of these results are doubtful; see the notes after them.", "structure": {"cell": {"a": 6.029, "c": 7.433}, "sites": [["Ba", "1a", 0, 0, 0], ["Ba", "2d", "1/3", "2/3", 0.3261], ["Pu", "1b", 0, 0, 0.5], ["Zr", "2d", "1/3", "2/3", 0.8385], ["O", "3e", 0.5, 0, 0], ["O", "6i", 0.1704, 0.8296, 0.6758]], "relaxed_in": "r²SCAN", "starting_structure": "a calculated one from the Alexandria database"}, "values": {"refractive_index_at_long_wavelengths": 1.97, "electronic_permittivity": 3.87, "refractive_index_at_589_nm": 2.0, "refractive_index_at_589_nm_by_polarisation": {"across c": 1.99, "along c": 2.01}, "birefringence_at_long_wavelengths": 0.02, "birefringence_at_589_nm": 0.023, "abbe_number": 44, "onset_of_direct_absorption_at_1_per_μm_eV": 4.9, "onset_above_band_gap_eV": 1.15, "onset_of_direct_absorption_at_10_per_μm_eV": 5.35, "direct_absorption_at_589_nm_per_μm": 0, "efficiency_of_an_ideal_solar_cell_0.5_μm_thick_by_direct_absorption_percent": 0.1}, "ground_state": {"method": "r²SCAN", "program": "dft", "energy_above_hull_meV_per_atom": 17, "magnetic_order": "antiferromagnetic"}, "notes_on_the_results": {"notes": ["Every transition is moved up by 2.40 eV, which makes the least direct gap 3.76 eV, as in HSE06. The band gap in HSE06 is 3.74 eV, and without phonons nothing is absorbed between the two.", "The transition across r²SCAN's least direct gap is forbidden or nearly so: its Kane energy 2|p|²/m is under 0.01 eV. No transition at that point up to 3.0 eV higher has a mean Kane energy of 1 eV.", "Direct absorption that is under 1 per μm, but can still matter in a thick piece, begins at the least direct gap of 3.76 eV.", "Some polarisation reaches 1 per μm at 3.77 eV, but from 3.99 to 4.40 eV none does, and only at 4.96 eV do they all. By axis, it is first reached at 4.43 eV across c and 3.95 eV along c. In between, the strongest absorption falls back to 0.00 per μm, at 4.63 eV.", "Up to 11 eV, the mean ε₂, smoothed by 0.1 eV, has peaks of 5.0 at 8.1 eV, 6.0 at 9.4 eV and 4.6 at 10.5 eV.", "The shift exceeds the gap that it corrects, so the strength of the absorption near the edge is uncertain. Where that absorption is strong, the index is uncertain too, even at long wavelengths. In a magnet one shift for all transitions is crude, and those within an ion's own shell, which colour many such crystals, are missing. With Pu, spin–orbit coupling could lower the edge by anything from almost nothing to about 1.2 eV, and no value from this spectrum is corrected for that. If p, d or f levels of Pu form a band edge, spin–orbit coupling mixes them, which can brighten a weak or forbidden transition, though not one that parity forbids, and can shrink the spread between polarisations. r²SCAN misplaces the f levels of Pu, so the transitions from or to them are unreliable.", "The order of its spins splits polarisations that the given structure makes alike, so the spread of the onsets is unsure, and the birefringence may owe something to that order.", "A weaker band lies below the main absorption, and the onset at 1 per μm may be either's.", "The remaining notes are on the crystal's structure and ground state.", "The ground state's moments on plutonium are the spins alone, without the orbital moments that spin–orbit coupling brings. The real moments on plutonium, and their order, may be quite different, or they may vanish."]}, "run_times": {"this_property": ["HSE06 single point with band energies, 2 runs (30 atoms, 18 k-points, bands at 6 k-points, spin-polarised): 14 to 16 min each on 16 vCPUs (Intel Xeon).", "PBEsol+U single point, 2 runs (30 atoms, 8 k-points, spin-polarised): 39 to 54 s each on 4 vCPUs (Intel Xeon).", "PBEsol+U search for the lowest filling of the orbitals (30 atoms, 8 k-points, spin-polarised, light settings): 3.0 min on 4 vCPUs (Intel Xeon).", "r²SCAN single point with independent-particle optics, 2 runs (30 atoms, 72 k-points, spin-polarised): 65 s (1 k-point for the optics, 114 empty bands) and 3.7 h (171 empty bands, k·p interpolation between the k-points) on 16 vCPUs.", "Together these used 68 vCPU-hours."]}}